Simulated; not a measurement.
{"formula": "AlSeCl7", "space_group": "P1", "property": "orbital make-up of the electronic states", "method": {"name": "r²SCAN+rVV10, with Löwdin's projections of the states", "program": "our DFT code", "known_error": "In our tests on 61 crystals, our DFT code and VASP agreed within 0.05 eV on a centre and 1 point on a share nine times in ten, but another choice of orbitals often changes a share by 10 to 60% of itself, and typically moves a centre by 0.1 eV, or by 0.3 for an early metal's d and 0.7 for a metal's p."}, "notes": ["Our DFT code projects the states on free atoms' orbitals, made orthogonal by Löwdin's method, and our own script averages over energy, so counts and shares are approximate.", "A shell's centre is the mean energy of the middle 80% of its filled states, over all its element's atoms, and its marks are the means around their 10% and 90% points. Its count includes its share of the bonds, so a formally empty shell has one too.", "Energies are from the valence-band top, and states are counted down to −17 eV. A shell may have gaps between its marks, so its centre is a mean and needn't be a level. Weight in a distant band can pull a mark far out, and the centre too.", "The shares of the highest filled and the lowest empty state are means over any states that are degenerate with them. Those within 0.3 eV can differ, since a flatter band nearby can outweigh that state.", "The rest of the states lies in shells that aren't named, such as most elements' outer s, or in no orbital, as between the atoms.", "These states are calculated without spin–orbit coupling, which would split Se 4p.", "The remaining notes are on the crystal's structure and ground state.", "In a crystal of molecules, the gap in r²SCAN+rVV10 was typically 35 to 45% narrower than by G₀W₀ in our tests."], "structure": {"cell": {"a": 6.257, "b": 8.141, "c": 9.651, "alpha": 85.5, "beta": 77.42, "gamma": 83.06}, "sites": [["Al", "1a", 0, 0, 0], ["Al", "1a", 0.2617, 0.4316, 0.4375], ["Se", "1a", 0.5825, 0.6006, 0.0083], ["Se", "1a", 0.8029, 0.0383, 0.4824], ["Cl", "1a", 0.0423, 0.2054, 0.8515], ["Cl", "1a", 0.0882, 0.9262, 0.5601], ["Cl", "1a", 0.0865, 0.059, 0.1933], ["Cl", "1a", 0.209, 0.7891, 0.9058], ["Cl", "1a", 0.2732, 0.6359, 0.2784], ["Cl", "1a", 0.3489, 0.5104, 0.6187], ["Cl", "1a", 0.4424, 0.3768, 0.9864], ["Cl", "1a", 0.4715, 0.2214, 0.3441], ["Cl", "1a", 0.5802, 0.0787, 0.6839], ["Cl", "1a", 0.6849, 0.8132, 0.4371], ["Cl", "1a", 0.6633, 0.9411, 0.0493], ["Cl", "1a", 0.7793, 0.6187, 0.7958], ["Cl", "1a", 0.836, 0.502, 0.1216], ["Cl", "1a", 0.9237, 0.3752, 0.4853]], "relaxed_in": "r²SCAN+rVV10", "starting_structure": "a calculated one from the Materials Project"}, "values": {"filled_shells": {"Al 3p": {"electrons_per_atom": 1.5, "centre_eV": null, "lower_mark_eV": null, "upper_mark_eV": -1.5}, "Se 4p": {"electrons_per_atom": 2.9, "centre_eV": null, "lower_mark_eV": null, "upper_mark_eV": -3.6}, "Cl 3p": {"electrons_per_atom": 5.3, "centre_eV": -1.56, "lower_mark_eV": -4.2, "upper_mark_eV": -0.3}}, "shares_within_0.3_eV_of_the_valence_band_top_percent": {"Cl 3p": 98, "the rest": 1}, "shares_within_0.3_eV_of_the_conduction_band_bottom_percent": {"Cl 3p": 45, "Se 4p": 43, "Al 3p": 1, "the rest": 11}, "shares_of_the_highest_filled_state_percent": {"Cl 3p": 98, "the rest": 1}, "shares_of_the_lowest_empty_state_percent": {"Cl 3p": 47, "Se 4p": 39, "Al 3p": 1, "the rest": 13}}, "ground_state": {"method": "r²SCAN+rVV10", "program": "our DFT code", "energy_above_hull_meV_per_atom": 0, "magnetic_order": "none"}, "notes_on_the_results": {"notes": ["Part of Al 3p lies far down, among the s bands, which pull its lower mark down to −13.7 eV, and can pull its centre too, which comes out at −7.13 eV, so neither is given as a value.", "Part of Se 4p lies far down, among the s bands, which pull its lower mark down to −14.0 eV, and can pull its centre too, which comes out at −5.95 eV, so neither is given as a value."]}, "run_times": {"this_property": ["Our DFT code, r²SCAN+rVV10 single point with density of states (18 atoms, 36 k-points, 378-point k-mesh for the density of states): 89 s on 16 vCPUs (AMD EPYC)."]}}